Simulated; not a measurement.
{"property": "binding of a point defect to a dislocation", "host": "Si", "host_structure": "diamond-cubic", "dislocation": "Frank partial of interstitial type", "burgers_vector": "1/3⟨111⟩, 3.14 Å long", "line": "⟨110⟩", "fault_plane": "{111}", "form": "5/7 ring, with every atom fourfold (rings as seen along the line)", "defect": "interstitial Cl", "series": ["Interstitials at the Frank partial of interstitial type in Si, by defect", "Interstitial Cl at the dislocations of Si, by dislocation", "Interstitial Cl at the Frank partial of interstitial type in diamond-cubic elements, by host"], "definition": "The defect's energy in the perfect crystal less that at its best place found at the core, each over the same cell without it, so that a positive value means attraction. The defect is defined by the atoms added and removed, and may take any shape. The main value has the Fermi level at the middle of each method's own gap, and on each side the charge that HSE06 makes stable there, among those found. The cores' own bands keep their filling.", "cell": "A periodic cell of 624 atoms, 15.4 Å long along the line, has two straight dislocations of opposite sign, joined by a ribbon of extrinsic stacking fault. Each lies 19 Å from the nearest other, and the cell was strained to cancel its mean stress, except along the line. One dislocation takes the defect.", "method": "Plane-wave PAW DFT in our DFT code, at 0 K, with no vibrations or spin–orbit coupling. Every run has a cutoff of 330 eV (the middle of its fade, and below the program's default for many elements) and Gaussian smearing of 0.01 eV. r²SCAN relaxed the structures, at its own lattice. The values in HSE06 and a dielectric-dependent r²SCAN hybrid (8.5% exact exchange, which is 1/ε∞ in r²SCAN) are single points on those. Each supercell's energy follows our DFT code's search for lower electronic states, magnetic ones included. The reference is a perfect supercell of 576 atoms with the same length along the line. Forces are under 0.02 eV/Å, at the k-point (¼, ¼, ¼). Charged cells have Kumagai and Oba's correction, with r²SCAN's static permittivity (a mean of 11.7), and the two cells are aligned by the potential at the atoms farthest from the cores. A charge counts only where our own test finds its carriers bound to the defect, and not spread through the cell or along a core. A carrier that only a hybrid's own relaxation would trap is missed.", "search": "At the core the learned potential PET-MAD made 96 relaxations, from unlike hollows and other places and from random leaps. At each charge of the main search another learned potential relaxed 76 starts. DFT relaxed 9 structures: the lowest of those, and at other charges its own lowest. The perfect crystal was searched likewise, with 7 in DFT.", "known_errors": "This kind of calculation missed its small check against measurements. In Si, r²SCAN binds neutral O 44% and neutral B 90% more strongly than measured, and neutral Au 53% more weakly, though measurements average over sites. A weaker check of sites, mostly against images of nitride alloys, passed with 9 of 10: in eight cases in GaN, AlN and diamond (four from one experiment) r²SCAN puts the solute on the observed side of the core, as its size alone would, and in GaN it picks the dislocation that gathers more Al, but not the one that gathers more Mg. Binding energies in other hosts, and the charge levels, are unchecked. In 15 repeats, a cell with 1.8 times the atoms changed r²SCAN's binding by 0.025 eV (3%) on average, and by up to 0.08 eV (20%) for a charged dopant in GaAs. In 5, a longer line changed it by 0.016 eV (1%) on average. In 29 random cases, two searches from different seeds, one twice as wide and neither with exchanges of atoms, gave main values within 0.05 eV in 25. For a vacancy and an interstitial in SiC they differed by 0.6 and 0.7 eV (19 and 66%). In 6 cases the energy at some charge differed by over 0.1 eV, so the other charges and the levels are less sure. On 67 bindings in 14 semiconductors, r²SCAN in VASP differed by 0.024 eV (2%) on average, and at most by 0.18 eV (43%), for Cu in InP. That leaves out five in which VASP ended in another spin state, and those in which it gave no value. In 58 tests of r²SCAN, PBEsol and RPBE on small cells, these settings gave forces within 0.5% of those at 600 eV with the default cores.", "charge": {"at_the_core": 1, "in_the_perfect_crystal": 1}, "binding_energy_eV": {"r²SCAN": 2.17, "HSE06": 2.16, "dielectric-dependent r²SCAN hybrid": 2.22}, "agreement": "All find attraction. They span 0.06 eV, or 3% of their mean size.", "by_charge": {"+1": {"r²SCAN at the core": "2 Si at 2.18–2.26 Å, 0.0 μB", "r²SCAN in the perfect crystal": "2 Si at 2.14 Å, 0.0 μB", "binding_eV": {"r²SCAN": 2.17, "HSE06": 2.16}}, "0": {"r²SCAN at the core": "leaves electrons in a band", "r²SCAN in the perfect crystal": "2 Si at 2.16–2.17 Å, 1.0 μB"}, "−1": {"r²SCAN at the core": "leaves electrons in a band", "r²SCAN in the perfect crystal": "leaves electrons in a band"}}, "charge_levels": {"about": "Transitions between the charges that count, in eV above the perfect crystal's valence edge, so with no shallow, hydrogen-like ones. HSE06 has only the charges that r²SCAN makes stable in or near its gap, at the core or in the crystal. The core's are given only within the window in which the clean core stays neutral, as judged by the clean array's bands and by opening a bond to trap two carriers.", "r²SCAN": {"crystal's_gap": 0.77, "in_the_perfect_crystal": {"+1/0": 0.74}, "window": [0.16, 0.42], "at_the_core": "none found", "binding_eV_with_the_Fermi_level_at_the_window's_ends": [2.17, 2.17]}, "HSE06": {"crystal's_gap": 1.15, "in_the_perfect_crystal": {"+1/0": 1.1}, "window": [0.19, 0.8], "at_the_core": "none found", "binding_eV_with_the_Fermi_level_at_the_window's_ends": [2.16, 2.16]}}, "structures_in_r²SCAN": {"about": "Of the main states. Atoms are given in Å from the guest, with z along the line, and at the core y normal to {111}. The crystal's nearest neighbours are 2.36 Å apart. An interstitial's clean site is the six nearest atoms of the clean cell. A Löwdin charge depends on its basis, and suits only a comparison of the two places.", "clean_core": {"period_ang": 3.85, "in_7.70_ang_of_line": {"rings_of_3_4_5_or_7_atoms": {"5": 4, "7": 6}, "atoms_without_their_four_usual_neighbours": {}}, "shortest_and_longest_bonds_ang": {"Si–Si": [2.26, 2.54]}, "least_and_greatest_bond_angle_deg": [86, 133]}, "at_the_core": {"ang_from_the_core's_middle": 2.6, "side": "away from the extra half-plane (stretched)", "clean_site's_Voronoi_volume_percent_over_the_crystal's": 3.8, "electron's_potential_energy_at_the_clean_site_over_the_far_atoms'_eV": -0.23, "nearest_atoms": "2 Si at 2.18–2.26 Å", "host_atoms_that_moved_over_0.3_bonds": 2, "Lowdin_charge_e": -0.07, "moment_added_to_the_cell_muB": 0.0, "charge_correction_eV": 0.06, "atoms": ["Cl 0.00 0.00 0.00", "Si -0.66 2.08 0.03", "Si -0.72 -2.10 0.44", "Si 2.46 -1.64 -0.56", "Si 0.45 -2.57 -1.52", "Si 1.60 2.83 -0.13", "Si 2.96 -0.29 1.40", "Si -1.81 2.20 -1.99", "Si -1.79 2.16 2.07", "Si 0.41 -2.55 2.51", "Si -0.67 -1.36 -3.43", "Si -3.03 -2.20 0.23", "Si 2.92 -0.27 -2.38", "Si 2.72 2.03 1.76", "Si -0.53 1.23 -3.76", "Si 2.73 2.05 -2.06", "Si -0.53 1.23 3.89"]}, "in_the_perfect_crystal": {"nearest_atoms": "2 Si at 2.14 Å", "host_atoms_that_moved_over_0.3_bonds": 2, "Lowdin_charge_e": 0.0, "moment_added_to_the_cell_muB": 0.0, "charge_correction_eV": 0.06, "atoms": ["Cl 0.00 0.00 0.00", "Si -0.01 1.98 0.81", "Si 0.01 -1.98 0.81", "Si 1.18 -2.27 -1.24", "Si -1.18 2.27 -1.24", "Si 2.31 2.16 0.81", "Si -2.31 -2.16 0.81", "Si 0.00 -1.20 -3.04", "Si 0.00 1.20 -3.04", "Si -3.28 -1.18 -1.13", "Si 3.28 1.18 -1.13", "Si -1.17 2.07 2.81", "Si 1.17 -2.07 2.81", "Si 3.30 -1.21 -1.12", "Si -3.30 1.21 -1.12"]}}, "run_times": ["r²SCAN relaxation of the host alone in the dipole's cell, with a search for lower electronic states, in our DFT code (624 atoms): 403 s on 32 vCPUs (AMD EPYC).", "a search of a defect's sites and shapes, with the learned potential PET-MAD, 2 runs (576 to 624 atoms): 348 to 350 s each on 16 vCPUs (AMD EPYC).", "r²SCAN relaxation of the defect in the dipole's cell, with a search for lower electronic states, in our DFT code, 9 runs (625 atoms): 31 to 63 s each on one H100.", "relaxations with a learned potential, and not DFT, 10 runs (577 to 625 atoms): 8 to 29 s each on one shared H100.", "r²SCAN relaxation of the host after the guest has left, in the dipole's cell, with a search for lower electronic states, in our DFT code (624 atoms): 34 s on one H100.", "HSE06 single point of the defect in the dipole's cell, with a search for lower electronic states, in our DFT code (625 atoms): 52 s on one H100.", "HSE06 single point of the host alone in the dipole's cell, with a search for lower electronic states, in our DFT code (624 atoms): 51 s on one H200.", "r²SCAN relaxation of carriers that the clean core traps, in the dipole's cell, with a search for lower electronic states, in our DFT code, 2 runs (624 atoms): 420 to 443 s each on 32 vCPUs (AMD EPYC).", "dielectric-dependent r²SCAN hybrid single point of the defect in the dipole's cell, with a search for lower electronic states, in our DFT code (625 atoms): 70 s on one H100.", "dielectric-dependent r²SCAN hybrid single point of the host alone in the dipole's cell, with a search for lower electronic states, in our DFT code (624 atoms): 70 s on one H100.", "r²SCAN relaxation of the host alone in the perfect supercell, with a search for lower electronic states, in our DFT code (576 atoms): 321 s on 32 vCPUs (AMD EPYC).", "r²SCAN relaxation of the defect in the perfect supercell, with a search for lower electronic states, in our DFT code, 7 runs (577 atoms): 333 to 1,174 s each on 32 vCPUs (AMD EPYC).", "HSE06 single point of the defect in the perfect supercell, with a search for lower electronic states, in our DFT code, 2 runs (577 atoms): 44 to 52 s each on one H200.", "HSE06 single point of the host alone in the perfect supercell, with a search for lower electronic states, in our DFT code (576 atoms): 47 s on one H100.", "dielectric-dependent r²SCAN hybrid single point of the defect in the perfect supercell, with a search for lower electronic states, in our DFT code (577 atoms): 55 s on one H200.", "dielectric-dependent r²SCAN hybrid single point of the host alone in the perfect supercell, with a search for lower electronic states, in our DFT code (576 atoms): 56 s on one H200."]}